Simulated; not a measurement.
{"material": "amorphous Al₅₅Si₄₅ oxynitride with 29% N", "nominal_atomic_percent": {"Al": 21.94, "N": 17.43, "O": 42.67, "Si": 17.95}, "how_its_cells_were_made": "The learned potential PET-MAD-S 1.6 cooled 6 melts of about 99 atoms (starting temperature 3600 to 4200 K) at 80 to 92 K/ps, with its pressure corrected to DFT's, to 45% of their starting temperature, and then to 300 K in a few ps. VASP, in r²SCAN+rVV10 without spin, then relaxed each glass's atoms and volume at 0 K. Springs kept the hot anions from pairing. So fast a quench leaves more disorder than a real glass has, and the composition may really crystallise or unmix.", "cell": "Number 4 of 6. One cell's values scatter about the glass's.", "atoms_in_the_cell": {"Al": 21, "N": 17, "O": 42, "Si": 18}, "structure": {"method": "A learned potential's quench, last relaxed in r²SCAN+rVV10 by our DFT code.", "cubic_cell_side_angstrom": 10.364, "positions_angstrom": {"Al": [[9.24, 0.44, 3.56], [5.22, 10.09, 1.4], [6.03, 7.8, 3.81], [4.51, 10.03, 5.71], [6.71, 2.02, 4.98], [7.91, 8.47, 1.89], [7.47, 9.75, 5.95], [3.71, 2.81, 5.47], [8.07, 3.65, 9.76], [2.75, 8.03, 4.37], [8.25, 5.91, 3.88], [6.04, 7.78, 10.15], [9.91, 5.04, 8.23], [2.38, 5.31, 7.13], [9.11, 8.13, 9.22], [5.25, 0.12, 8.55], [1.59, 2.59, 7.3], [5.47, 4.49, 3.64], [1.6, 6.99, 9.76], [5.02, 6.11, 5.86], [10.19, 9.77, 0.5]], "N": [[1.53, 1.23, 8.59], [9.43, 1.17, 7.08], [4.83, 3.99, 1.96], [9.35, 10.05, 9.16], [3.16, 3.57, 7.33], [7.71, 3.14, 6.04], [2.87, 2.18, 1.11], [0.14, 10.2, 4.76], [9.28, 5.87, 5.46], [1.13, 7.64, 5.29], [3.04, 9.8, 4.7], [4.29, 9.44, 7.42], [6.82, 3.85, 0.63], [6.83, 6.05, 6.41], [1.35, 5.84, 0.78], [0.08, 3.62, 7.21], [8.74, 8.5, 6.18]], "O": [[1.2, 0.5, 0.69], [8.54, 4.47, 3.0], [0.4, 5.93, 3.35], [1.52, 1.05, 3.14], [8.03, 7.62, 3.38], [0.31, 3.53, 1.93], [5.62, 7.42, 8.54], [8.89, 1.83, 2.54], [7.78, 0.61, 4.68], [0.78, 9.31, 7.25], [4.71, 1.76, 8.84], [5.54, 6.38, 0.69], [6.46, 2.97, 3.49], [9.08, 6.78, 8.08], [1.2, 5.89, 8.37], [5.95, 1.27, 1.6], [2.56, 4.7, 2.78], [6.14, 8.79, 2.23], [6.96, 0.14, 7.65], [5.55, 9.57, 10.1], [0.26, 8.15, 10.18], [9.98, 2.79, 4.61], [7.97, 1.98, 9.39], [6.39, 5.96, 3.71], [4.43, 7.27, 4.6], [1.27, 3.38, 9.91], [6.03, 9.12, 5.13], [2.1, 1.76, 5.73], [7.83, 7.97, 0.15], [9.55, 4.64, 10.07], [5.09, 1.48, 5.63], [4.68, 4.44, 5.19], [1.74, 5.13, 5.53], [2.49, 7.42, 2.74], [3.06, 7.76, 9.3], [4.35, 4.33, 9.7], [9.2, 9.67, 1.97], [8.08, 4.54, 8.25], [5.73, 3.88, 7.62], [3.55, 9.98, 1.8], [3.74, 6.53, 7.07], [3.59, 2.55, 3.71]], "Si": [[4.12, 7.89, 8.08], [6.21, 2.8, 1.83], [1.73, 0.48, 4.68], [1.79, 1.88, 10.13], [2.44, 0.73, 1.89], [1.74, 6.06, 2.4], [9.4, 2.77, 6.19], [4.46, 3.31, 8.42], [5.38, 4.8, 0.52], [7.08, 4.41, 6.96], [8.37, 6.86, 6.51], [8.31, 0.86, 8.34], [9.52, 3.22, 3.07], [0.55, 6.1, 4.98], [0.07, 8.85, 5.8], [3.29, 3.34, 2.34], [0.54, 4.4, 0.59], [0.27, 0.26, 8.0]]}}, "density": {"method": "The volume that VASP's r²SCAN+rVV10 gave after the learned potential's quench.", "known_error": "It was 4% from the measured density (root mean square) in 45 oxide glasses and dense films.", "g_per_cm3": 2.96}, "thermal_conductivity": {"method": "Calculated by the harmonic theory of Allen and Feldman, in r²SCAN+rVV10 without spin, by our plane-wave PAW DFT code. That relaxed the cell's atoms again at its volume, to 0.003 eV/Å, and found its force constants by perturbation theory, at 500 eV and Γ. They were interpolated to 4×4×4 wavevectors, with the long-ranged forces of the Born charges. A mode's diffusivity sums its couplings to the others by the heat flux, and we gave that sum's delta function a Gaussian's standard deviation of 1.6 meV, which is four spacings of the lower half of the modes. The modes have Bose–Einstein statistics, and the structure is frozen at every temperature. Anharmonicity, the long free paths of sound waves, any electrons' heat and a film's interfaces are left out.", "known_error": "It usually reads low, and it failed its check on films. For about 55 bulk oxide glasses at room temperature, it gave a median 0.8 of the measured value, and 0.65 to 1.1 for eight in ten. About a quarter of those were measured as diffusivities, which we multiplied by our own heat capacities. For 19 oxide and nitride films the median was 0.8 too, but that range was 0.5 to 1.6, and it predicted the changes between one laboratory's films no better than assuming none. In–Zn and In–Ga–Zn oxides read 0.45 to 0.75, and no oxide of Hf or Zr could be checked. Other temperatures are nearly unchecked, and the cold values can be much lower still, as Si₃N₄'s was at 100 K.", "cautions": ["Some of these results are doubtful; see the notes after them."], "at_300_k_w_per_m_k": 1.37, "along_x_y_and_z_at_300_k_w_per_m_k": [1.28, 1.49, 1.34], "by_temperature_w_per_m_k": {"100 K": 0.534, "150 K": 0.843, "200 K": 1.07, "250 K": 1.24, "300 K": 1.37, "400 K": 1.53, "500 K": 1.63, "600 K": 1.69}, "notes_on_the_results": {"cautions": ["In this cell, halving or doubling the Gaussian changes the value at 100 K by 12%."]}}, "dielectric_response": {"method": "Perturbation theory in r²SCAN+rVV10 by our DFT code, on a shifted 2×2×2 mesh, with the ions' part from the harmonic modes at Γ. One soft mode can dominate that part in a cell.", "known_error": "These weren't themselves checked against measurements. In 356 oxide cells both constants were a median 2% above those of a method in VASP, whose static constant erred by about 25% against measured oxides. That one was 1.6 to 1.8 times too high for five of nine films with much La or Zr, and only 0.4 to 0.6 of the four highest measured constants, those of Nb₂O₅, SrTa₂O₆, LaLuO₃ and a bismuth borate.", "electronic_dielectric_constant": 3.04, "static_dielectric_constant": 7.21, "mean_born_charges_e": {"Al": 2.81, "N": -2.17, "O": -1.87, "Si": 3.13}}, "run_times": ["r²SCAN+rVV10 relaxation, perturbation theory with a field and Allen–Feldman sums in our DFT code (98 atoms): 339 s on 16 vCPUs (AMD EPYC)."]}